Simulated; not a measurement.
{"fragment": "SiH2OC(CH3)(CHC(CH3)(O))", "formula": "SiC5H9O2", "face": "Mo(111)", "about": "Part of a network of reactions for the thermal atomic layer deposition of Mo on itself. The slab was cut from the crystal at rev-vdW-DF2's lattice (a = 3.149 Å), and is 9.7 Å thick, with its lowest 50% of atoms held. In rev-vdW-DF2 its surface energy is 8% above that of the lowest face that was tried, (110). In rev-vdW-DF2's tests of this slab with Cl, CO and an adatom, a finer k-mesh than the energies' moved an energy of adsorption by up to 0.03 eV (1.5%), a wider cell (where the site was the same) by 0.010 eV (0.6%), and more held layers by 0.06 eV (3.7%), where the percentages are of those energies' mean size.", "method": "Plane-wave PAW DFT. rev-vdW-DF2 made the structures and vibrations, from starts that learned potentials proposed, and r²SCAN+rVV10, optB88-vdW and RPBE are single points on those structures. optB88-vdW is close kin to rev-vdW-DF2, so their agreement shows little, and RPBE has no dispersion, so it binds large fragments too weakly. A star marks what is adsorbed. Each fragment is alone in its cell on a clean face, where a film that grows is crowded and rough. Energies are electronic, with no zero-point energy unless they say so. The slab is Mo84, with its lowest 42 atoms held, in a cell of 1.20 nm² by 27.5 Å, with a dipole correction. Its k-mesh is 2×2 shifted for structures and 3×3 shifted for energies, which are extrapolated from a Gaussian smearing of 0.2 eV. Each energy had a search for lower electronic states. rev-vdW-DF2's also tested for a magnet, and the other methods have spin only where it found one. Free molecules and solids were relaxed in rev-vdW-DF2 too, in cells and meshes of their own, and each method has one cutoff for them and the slab. Atoms count as bonded within 1.22 times the sum of their covalent radii plus 0.1 Å, and hollows of different stacking aren't told apart. Wavenumbers are with the slab held still, so by the reduced mass the stretch of a bond to one of its atoms is too low, by up to about half where that atom is much the lighter.", "search": "The learned potential PET-MAD relaxed 112 starts, which were made by docking it at random sites. It then tried 96 changes to the lowest. Another learned potential relaxed 144 more starts. DFT relaxed 5 of the proposed structures.", "known_errors": ["Against 9 binding energies of H, O and small molecules on Ru, Rh and Ir, derived from measurements, the mean absolute error was 0.33 eV (29% of the mean size) in rev-vdW-DF2, 0.49 (43%) in r²SCAN+rVV10, 0.33 (29%) in optB88-vdW and 0.29 (25%) in RPBE. In rev-vdW-DF2, all of them were too strong. RPBE's error is mostly that of NH₃ and two alkanes, which it binds too weakly or not at all. In rev-vdW-DF2, 7 differences between them of over 0.2 eV (0.61 on average) were 25% off, and 100% had the right sign. So rev-vdW-DF2 missed our pass mark (0.2 eV and 25%, with differences under 50% off and 85% right in sign). Trends between faces are barely tested. No measured case had a halogen, a precursor or a large ligand, or was on Mo or a compound.", "A random 75 early fragments were searched again, about three times as hard and from another seed. In rev-vdW-DF2 that found a state over 0.1 eV lower (3% of a mean formation energy) in 6 of them, by at most 0.8 eV. The larger ones among them had had about 50 to 65 starts on PET-MAD, where later ones have 112."], "first_starts_that_became_something_else_on_PET-MAD": {"SiHOC(CH3)(CHC(CH3)(O))* + H*": 18, "SiOC(CH3)(CHC(CH3)(O))* + 2 H*": 12, "acac* + SiH2*": 9, "acac* + SiH* + H*": 8, "others": 15}, "formation_energy_eV": {"reaction": "5 CH4(g) + 2 H2O(g) + SiH4(g) → SiH2OC(CH3)(CHC(CH3)(O))* + 9.5 H2(g)", "rev-vdW-DF2": 0.44, "r²SCAN+rVV10": 0.57, "optB88-vdW": 0.52, "RPBE": 3.39, "range": "2.95 eV, 240% of their mean size (0.13 eV without RPBE)", "signs": "agree"}, "in_rev-vdW-DF2": {"bonded": "C to 1 Mo (×3); O to 2 Mo; O to 1 Mo; Si to 7 Mo; H to 1 Mo (×2)", "bonds_to_the_slab_Å": {"C5–Mo(s)": [2.33], "O6–Mo(s)": [2.14, 2.17], "C7–Mo(s)": [2.32], "C9–Mo(s)": [2.28], "O14–Mo(s)": [2.3], "Si15–Mo(s)": [2.49, 2.65, 2.66, 2.73, 3.02, 3.09, 3.1], "H16–Mo(s)": [1.92], "H17–Mo(s)": [1.94]}, "own_bonds_Å": {"C1–C5": 1.51, "C5–O6": 1.41, "C5–C7": 1.44, "C7–C9": 1.41, "C9–C10": 1.5, "C9–O14": 1.41, "O14–Si15": 1.82, "Si15–H16": 1.64, "Si15–H17": 1.64}, "bader_charge_e": -1.64, "bader_charges_e": {"C1": 0.02, "C5": 0.32, "O6": -1.11, "C7": -0.12, "C9": 0.32, "C10": 0.03, "O14": -1.25, "Si15": 1.25}, "work_function_eV": {"clean": 4.27, "with_it": 3.98}, "d_band_centre_of_the_bonded_atoms_when_clean_eV": -0.17, "largest_move_of_a_slab_atom_Å": 0.19, "wavenumbers_cm-1": "84 113 139 167 185 195 218 237 247 260 296 314 328 335 389 445 467 506 519 558 560 602 775 815 826 942 974 990 1008 1060 1144 1163 1221 1281 1303 1325 1351 1367 1383 1406 1409 1411 1422 1464 2830 2914 2915 2975 3010 3018 3030", "poses_and_their_eV_above_it_on_the_structures_mesh": [["C to 1 Mo (×3); O to 2 Mo; O to 1 Mo; Si to 7 Mo; H to 1 Mo (×2)", 0.0], ["C to 2 Mo; O to 2 Mo; C to 1 Mo (×2); O to 1 Mo; Si to 7 Mo; H to 1 Mo (×2)", 0.16], ["C to 1 Mo; O to 1 Mo (×2); C to 2 Mo (×2); Si to 6 Mo; H to 1 Mo (×2)", 0.41], ["C to 1 Mo (×3); O to 2 Mo; O to 1 Mo; Si to 7 Mo; H to 1 Mo (×2)", 0.58]], "structure_Å": "C1 0.00 0.00 2.51; H2 0.68 0.81 2.80; H3 -0.33 -0.54 3.42; H4 0.54 -0.73 1.87; C5 -1.20 0.54 1.78; O6 -2.09 -0.47 1.34; C7 -1.87 1.74 2.22; H8 -2.97 1.72 2.31; C9 -1.27 3.01 2.27; C10 -1.92 4.18 2.94; H11 -1.66 4.19 4.01; H12 -3.02 4.09 2.86; H13 -1.61 5.14 2.50; O14 0.13 3.02 2.10; Si15 0.91 4.16 0.90; H16 2.33 3.91 1.68; H17 0.48 5.54 1.68; Mo(s) -0.85 2.19 0.19; Mo(s) -2.51 0.23 -0.64; Mo(s) -1.64 -2.18 0.08; Mo(s) 0.85 4.10 -1.58; Mo(s) 2.59 6.09 -0.69; Mo(s) -1.70 4.61 -0.69; Mo(s) 1.70 1.65 -0.72; Mo(s) 0.03 6.53 0.08; Mo(s) 3.37 3.65 0.08"}, "doubts": ["Some of these results are doubtful; see the notes after them."], "notes_on_the_results": {"doubts": ["In DFT 1 of its 5 starts didn't stay whole, and the lowest of those became acac* + SiH2*, so this minimum may be a high and short-lived one, whose energy is no guide to how strongly the face binds it."]}, "run_times": ["a search for a fragment's poses with the learned potential PET-MAD (101 atoms): 1,002 s on 16 vCPUs (AMD EPYC).", "relaxations with a learned potential, and not DFT (101 atoms): 28 s on one shared H100.", "rev-vdW-DF2 relaxation of a slab, 6 runs (84 to 101 atoms): 71 to 1,502 s each on 16 vCPUs (AMD EPYC, Intel Xeon).", "rev-vdW-DF2 single point on a slab, with a search for lower electronic states, 3 runs (84 to 101 atoms): 73 to 907 s each on 16 vCPUs (AMD EPYC, Intel Xeon).", "r²SCAN+rVV10 single point on a slab, with a search for lower electronic states, 2 runs (84 to 101 atoms): 220 to 307 s each on 16 vCPUs (AMD EPYC).", "optB88-vdW single point on a slab, with a search for lower electronic states, 2 runs (84 to 101 atoms): 70 to 232 s each on 16 vCPUs (AMD EPYC, Intel Xeon).", "RPBE single point on a slab, with a search for lower electronic states, 2 runs (84 to 101 atoms): 80 to 329 s each on 16 vCPUs (AMD EPYC, Intel Xeon).", "rev-vdW-DF2 force constants of an adsorbate by finite differences in the DFT code, 3 runs (101 atoms): 941 to 1,057 s each on 16 vCPUs (AMD EPYC)."]}